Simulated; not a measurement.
{"formula": "FeRh2Se4", "space_group": "C2/m", "property": "Raman spectrum", "method": {"name": "harmonic modes at Γ, from force constants by displacements in r²SCAN", "program": "The DFT code, with our own scripts for the modes and their symmetries", "known_error": "In our tests on 11 magnets with a gap, ten of them with a U, half of 62 measured Raman lines were met within 1.2%, and nine in ten within 3.8%."}, "notes": ["Only a few kinds of bond are examined in naming a mode's motion, so it may also stretch others.", "Scattering by magnons is left out.", "The k-points can move a metal's low modes far: in our tests a denser mesh raised one by half in one metal, and made a large imaginary one real in another.", "The remaining notes are on the crystal's structure and ground state.", "A non-collinear magnetic order, of which none was calculated, may be lower.", "r²SCAN's large moments can open a gap in a chalcogenide or pnictide of Fe, Co or Ni that is really a metal, as FeSe is, though a real gap may also be over twice as wide.", "r²SCAN can choose the wrong magnetic order, or give one to a crystal that really has none."], "structure": {"cell": {"a": 12.927, "b": 3.718, "c": 6.471, "beta": 120.75}, "sites": [["Fe", "2a", 0, 0, 0], ["Rh", "4i", 0.2559, 0, 0.2649], ["Se", "4i", 0.1328, 0, 0.4598], ["Se", "4i", 0.3676, 0, 0.0354]], "relaxed_in": "r²SCAN", "starting_structure": "a calculated one from the Materials Project"}, "values": {"lines_allowed_by_symmetry": 9, "strongest_line_cm-1": null, "strongest_line_percent_of_area": null, "strongest_line_efficiency_1e-9_per_cm_per_sr": null, "total_efficiency_1e-9_per_cm_per_sr": null, "lines": [{"frequency_cm-1": 100, "symmetry": "Ag", "kinetic_energy_and_motion": "Se 60%, Rh 40%"}, {"frequency_cm-1": 113, "symmetry": "Bg", "kinetic_energy_and_motion": "Se 57%, Rh 43%"}, {"frequency_cm-1": 148, "symmetry": "Ag", "kinetic_energy_and_motion": "Se 78%, Rh 22%"}, {"frequency_cm-1": 157, "symmetry": "Bg", "kinetic_energy_and_motion": "Se 91%"}, {"frequency_cm-1": 179, "symmetry": "Ag", "kinetic_energy_and_motion": "Se 81%, Rh 19%"}, {"frequency_cm-1": 188, "symmetry": "Ag", "kinetic_energy_and_motion": "Se 98%"}, {"frequency_cm-1": 219, "symmetry": "Ag", "kinetic_energy_and_motion": "Rh 83%, Se 17%; stretches Rh–Se"}, {"frequency_cm-1": 226, "symmetry": "Bg", "kinetic_energy_and_motion": "Se 52%, Rh 48%; stretches Rh–Se"}, {"frequency_cm-1": 232, "symmetry": "Ag", "kinetic_energy_and_motion": "Se 67%, Rh 33%; stretches Rh–Se"}], "optical_modes_by_where_symmetry_allows_them": {"Raman": "6Ag + 3Bg", "infrared": "3Au + 6Bu"}}, "ground_state": {"method": "r²SCAN", "program": "dft", "energy_above_hull_meV_per_atom": 41, "magnetic_order": "antiferromagnetic"}, "notes_on_the_results": {"notes": ["The lines' areas aren't calculated. The DFT code gives a magnet's only in a GGA, and in PBEsol without a U this one has no gap, or almost none.", "A separate calculation of its harmonic spectrum, by frozen waves, found no imaginary mode at its own wavevectors."]}, "run_times": {"this_property": ["r²SCAN finite-difference Γ-point phonons with their ground state (14 atoms, 336 k-points, spin-polarised): 42 min on 16 vCPUs (AMD EPYC).", "PBEsol single point (14 atoms, 36 k-points, spin-polarised): 11 s on 4 vCPUs (AMD EPYC).", "Together these used 11 vCPU-hours."]}}